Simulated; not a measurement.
{"formula": "Ba2CaCuSb2F14", "space_group": "C2/c", "property": "relaxed structure and formation energy", "method": {"name": "r²SCAN", "program": "dft", "known_error": "On oxides and halides in our tests, it missed measured formation enthalpies by 0.07 eV per atom and volumes by 1% on average. Its competing phases and elements may have used any of our builds. Put on one zero, their energies agreed within 0.13 meV per atom in nine of ten, but about one magnetic run in fifty ended in another state."}, "notes": ["The values with spin–orbit coupling rest on a further run, with no atom moved and the spins started along c. All the others leave it out.", "The hull is built from a list of measured and predicted phases of these elements, in the same method. Most of those were relaxed by a learned potential and then loosely by DFT, which in a few left the potential's cell as it was.", "In our tests the cohesive energies of 22 transition metals missed by 0.4 eV per atom on average, and a compound carries its elements' errors in proportion.", "A label such as F1 counts that element's sites, in the structure's order.", "Our list of phases has no other structure of this formula, so none was compared.", "The relaxed crystal is itself among the listed phases, one from the Materials Project.", "r²SCAN can choose the wrong magnetic order, or give one to a crystal that really has none."], "caution": "Some of these results are doubtful; see the notes after them.", "values": {"formation_energy_eV_per_atom": -3.143, "energy_above_hull_meV_per_atom": 68, "cohesive_energy_eV_per_atom": 4.51, "band_gap_eV": 2.09, "gap_is_direct": true, "least_direct_gap_eV": 2.09, "density_g_per_cm3": 4.75, "volume_Å3_per_atom": 15.51, "magnetic_order": "ferromagnetic", "kind_of_order_is_decided_in_this_method": false, "net_moment_μB_per_formula_unit": 1.0, "formation_energy_with_spin_orbit_eV_per_atom": -3.137, "band_gap_with_spin_orbit_eV": 2.09, "dimensions_of_bonding": 3, "is_polar": false, "nearest_neighbours_Å": {"Cu–F": 1.87, "Sb–F": 2.03, "Ca–F": 2.28, "Ba–F": 2.62}, "neighbours": {"Ba": "10 F at 2.62 to 3.27 Å [1 more F at 3.85 Å]", "Ca": "8 F at 2.28 to 2.57 Å", "Cu": "6 F (2 at 1.87, 2 at 1.93 and 2 at 2.72 Å) [CuF₄ square]", "Sb": "7 F (5 at 2.03 to 2.19 and 2 at 2.67 to 2.85 Å)", "F1 and F4": "1 Sb at 2.11 to 2.19 Å, 1 Ca at 2.28 to 2.29 Å and 1 Ba at 2.65 to 2.69 Å", "F2": "1 Cu at 1.93 Å, 1 Ca at 2.43 Å, 1 Ba at 2.70 Å and 1 Sb at 2.85 Å", "F3": "1 Cu at 1.87 Å, 1 Ba at 2.62 Å and 1 Sb at 2.67 Å", "F5": "1 Sb at 2.11 Å, 1 Cu at 2.72 Å and 2 Ba at 2.90 and 2.97 Å", "F6": "1 Sb at 2.03 Å, 1 Ca at 2.57 Å and 2 Ba at 2.97 and 3.27 Å", "F7": "1 Sb at 2.13 Å and 2 Ba at 2.77 and 2.78 Å"}, "shortest_distances_of_other_pairs_Å": {"Cu–Sb": 3.69, "Ca–Sb": 3.71, "Ba–Cu": 3.76, "Ba–Sb": 3.84}, "lowest_mixture_of_other_formulas": [{"formula": "BaSbF5", "space_group": "Pbcm", "share_of_atoms": 0.7, "formation_energy_eV_per_atom": -3.275, "structure_is_from": "the Materials Project"}, {"formula": "CaCuF4", "space_group": "I4/mcm", "share_of_atoms": 0.3, "formation_energy_eV_per_atom": -3.06, "structure_is_from": "the Materials Project"}], "energy_above_that_mixture_meV_per_atom": 68}, "structure": {"cell": {"a": 14.301, "b": 5.304, "c": 16.402, "beta": 93.95}, "sites": [["Ba", "8f", 0.1699, 0.4184, 0.1214], ["Ca", "4e", 0, 0.9442, 0.25], ["Cu", "4a", 0, 0, 0], ["Sb", "8f", 0.1249, 0.4517, 0.3754], ["F", "8f", 0.0063, 0.3976, 0.6666], ["F", "8f", 0.0236, 0.0967, 0.1133], ["F", "8f", 0.0697, 0.2938, 0.5192], ["F", "8f", 0.1188, 0.2336, 0.2618], ["F", "8f", 0.1562, 0.2396, 0.954], ["F", "8f", 0.1552, 0.2786, 0.7938], ["F", "8f", 0.2268, 0.0828, 0.6267]], "relaxed_in": "r²SCAN", "before_relaxation": {"source": "a calculated one from the Materials Project", "space_group": "C2/c", "cell": {"a": 14.39, "b": 5.55, "c": 16.29, "beta": 90.77}, "sites": [["Ba", "8f", 0.1803, 0.4168, 0.1233], ["Ca", "4e", 0, 0.9464, 0.25], ["Cu", "4a", 0, 0, 0], ["Sb", "8f", 0.1155, 0.4536, 0.3766], ["F", "8f", 0.02, 0.379, 0.6682], ["F", "8f", 0.0292, 0.1075, 0.112], ["F", "8f", 0.0803, 0.2738, 0.5119], ["F", "8f", 0.1255, 0.2003, 0.2657], ["F", "8f", 0.1498, 0.247, 0.9559], ["F", "8f", 0.1644, 0.3058, 0.7894], ["F", "8f", 0.2424, 0.1177, 0.6079]]}}, "notes_on_the_results": {"notes": ["DFT reaches this structure both by itself and after a learned potential has taken the relaxation's first steps. No distortion of lower symmetry was looked for, except any that an order of spins or orbitals brings, so the crystal may be unstable against one.", "The lowest orders that were compared lie within 1 meV per magnetic atom of each other, so in this method the crystal would order only below about 10 K, if at all, unless other pairs of spins couple more strongly.", "The crystal's relaxation moved far from the starting structure.", "Through its 10 F, Ba shares a face with 1 Sb, edges with 1 Ba, 2 Ca, 1 Cu and 3 Sb, and corners with 4 Ba, 1 Ca, 2 Cu and 1 Sb. Through its 8 F, Ca shares edges with 4 Ba and 4 Sb, and corners with 2 Ba and 2 Cu. Through its 6 F, Cu shares edges with 2 Ba and 2 Sb, and corners with 4 Ba, 2 Ca and 2 Sb. Through its 7 F, Sb shares a face with 1 Ba, edges with 3 Ba, 2 Ca and 1 Cu, and corners with 1 Ba and 1 Cu.", "The formation energy is relative to bcc Ba, fcc Ca, fcc Cu, rhombohedral Sb and F₂ molecules.", "The magnetic order is undecided, since the lowest states are too close to rank with confidence.", "The band gap is direct, at the zone-boundary point k = (0.5, 0.5, 0). Both edges of the gap belong to the minority spin. The valence bands are as high at the zone-boundary point k = (0.5, 0.5, −0.5), to within 0.01 eV. Here k is in the reciprocal axes of the conventional cell.", "Without a U, the gap in r²SCAN of a compound with moments on an open d shell can be several times too narrow."]}, "run_times": {"relaxation_and_ground_state": ["The learned potential PET-MAD, first guess at the structure, which DFT may not use (40 atoms): 17 s on 4 vCPUs (Intel Xeon).", "r²SCAN single point, 20 runs: from 13 s (40 atoms, 30 k-points, spin-polarised, light settings) to 2.6 min (40 atoms, 80 k-points, spin-polarised) on 16 vCPUs, summing to 19 min.", "r²SCAN relaxation, 2 runs (40 atoms, spin-polarised): 29 s (12 k-points, 9 steps) and 98 s (24 k-points, 8 steps) on 16 vCPUs.", "r²SCAN single point with band energies, 3 runs (40 atoms, spin-polarised): from 14 s (12 k-points, bands at 14 k-points) to 2.1 min (80 k-points, bands at 28 k-points) on 16 vCPUs, summing to 4.1 min.", "r²SCAN+SOC single point with band energies (40 atoms, 12 k-points, bands at 14 k-points): 42 s on 16 vCPUs (AMD EPYC).", "Together these used 7.0 vCPU-hours."]}}